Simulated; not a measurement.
{"formula": "Tl2Po3", "space_group": "C2/c", "property": "relaxed structure and formation energy", "method": {"name": "r²SCAN+rVV10", "program": "our DFT code", "known_error": "On compounds with a large volume per atom in our tests, it missed measured formation enthalpies by 0.06 eV per atom and volumes by 1.7% on average."}, "notes": ["A learned potential took the relaxation's first steps, and DFT finished it. No distortion of lower symmetry was looked for, except any that an order of spins or orbitals brings, so the crystal may be unstable against one.", "The values with spin–orbit coupling rest on a further run, with no atom moved. All the others leave it out. In our tests on six compounds, our DFT code and VASP differed by 0.01 eV per atom on average in the coupling's effect on the formation energy. The states at the Fermi level that it has with the coupling are averaged over about 0.1 eV.", "The hull is built from a list of measured and predicted phases of these elements, in the same method. Most of those were relaxed by a learned potential and then loosely by DFT, which in a few left the potential's cell as it was.", "Without spin–orbit coupling, which lowers free atoms of Tl, Pb, Bi and Po, the cohesive energy is too high.", "The density takes Po's mass number as 209.", "A label such as Po1 counts that element's sites, in the structure's order.", "Nearly all the compounds of Po from which the hull is built are copies of like elements' compounds, so a missing competing phase is likelier than usual.", "Polonium has no stable isotope, so this crystal is radioactive.", "Without spin–orbit coupling, the gap in r²SCAN+rVV10 of a compound of Pb, Bi or Po can be far wider than the real one, as it is in PbTe and Bi₂Te₃.", "With spin–orbit coupling a gap in r²SCAN+rVV10 is usually too narrow, so it needn't be nearer the real one than the gap without."], "caution": "Some of these results are doubtful; see the notes after them.", "values": {"formation_energy_eV_per_atom": -0.166, "energy_above_hull_meV_per_atom": 8, "cohesive_energy_eV_per_atom": 2.57, "band_gap_eV": 0.23, "gap_is_direct": false, "least_direct_gap_eV": 0.36, "density_g_per_cm3": 9.61, "volume_Å3_per_atom": 35.79, "magnetic_order": "none", "formation_energy_with_spin_orbit_eV_per_atom": -0.093, "band_gap_with_spin_orbit_eV": 0.0, "states_at_fermi_level_with_spin_orbit_per_eV_per_atom": 0.02, "dimensions_of_bonding": 3, "is_polar": false, "nearest_neighbours_Å": {"Po–Po": 3.06, "Tl–Po": 3.49}, "neighbours": {"Tl": "7 Po at 3.49 to 3.80 Å and 1 Tl at 3.66 Å", "Po1": "4 Po (2 at 3.17 and 2 at 3.59 Å, the nearest two 179° apart) and 6 Tl (2 at 3.55, 2 at 3.73 and 2 at 3.80 Å)", "Po2": "3 Po (1 at 3.06, 1 at 3.17 and 1 at 3.59 Å) and 4 Tl (1 at 3.49, 1 at 3.51 and 2 at 3.63 Å)"}, "lowest_mixture_of_other_formulas": [{"formula": "TlPo", "space_group": "I4/mcm", "share_of_atoms": 0.8, "formation_energy_eV_per_atom": -0.211, "structure_is_by_analogy": true}, {"formula": "Po", "space_group": "P3_221", "share_of_atoms": 0.2, "formation_energy_eV_per_atom": -0.024, "lies_below_the_elements_reference": true, "structure_is_by_analogy": true}], "energy_above_that_mixture_meV_per_atom": 8}, "structure": {"cell": {"a": 13.592, "b": 6.591, "c": 8.28, "beta": 105.2}, "sites": [["Tl", "8f", 0.1061, 0.1464, 0.439], ["Po", "4e", 0, 0.6402, 0.25], ["Po", "8f", 0.1791, 0.3647, 0.0843]], "relaxed_in": "r²SCAN+rVV10", "before_relaxation": {"source": "a guess, made by putting other elements into another crystal's structure, with its cell estimated from like compounds, by learned potentials and a fit to DFT's volumes", "space_group": "C2/c", "cell": {"a": 13.775, "b": 6.776, "c": 8.29, "beta": 105.6}, "sites": [["Tl", "8f", 0.1073, 0.1483, 0.4354], ["Po", "4e", 0, 0.6444, 0.25], ["Po", "8f", 0.1811, 0.3647, 0.0833]]}}, "notes_on_the_results": {"notes": ["With a gap as narrow as this crystal's, r²SCAN+rVV10 can put the wrong valley lowest, as it does in Ge.", "The formation energy is relative to hcp Tl and simple cubic Po.", "Another structure of this formula, one built by analogy with a form of Tl₂Te₃, in space group Immm, lies 7 meV per atom above the crystal.", "The relaxed crystal is itself among the listed phases, one built by analogy with a form of Tl₂Te₃.", "No moments survive from a start with parallel spins.", "The band gap is indirect, from a point near k = (0.15, 0, 0.11) to a point near k = (0.94, 0, −0.22). The least direct gap lies at a point near k = (0.23, 0, 0.18). Here k is in the reciprocal axes of the conventional cell.", "With spin–orbit coupling it has no gap, as the valence and conduction bands overlap by at least 0.09 eV."]}, "run_times": {"relaxation_and_ground_state": ["The learned potential PET-MAD, first guess at the structure, which DFT may not use (10 atoms): 10 s on 4 vCPUs (Intel Xeon).", "Our DFT code, r²SCAN+rVV10 single point, 2 runs (10 atoms): 33 s (36 k-points) and 93 s (30 k-points, spin-polarised) on 4 vCPUs (Intel Xeon).", "Our DFT code, r²SCAN+rVV10 relaxation, 2 runs (10 atoms): 1.9 min (120 k-points, 5 steps) and 4.2 min (50 k-points, 20 steps) on 16 vCPUs (Intel Xeon).", "Our DFT code, r²SCAN+rVV10 single point with band energies, 5 runs (10 atoms, 72 k-points): from 13 s (bands at 44 k-points) to 39 s (bands at 131 k-points) on 16 vCPUs (Intel Xeon), summing to 1.9 min.", "Our DFT code, r²SCAN+rVV10+SOC single point with band energies (10 atoms, 36 k-points, bands at 13 k-points): 1.9 min on 16 vCPUs (Intel Xeon).", "Our DFT code, r²SCAN+rVV10+SOC single point with density of states (10 atoms, 75 k-points, 600-point k-mesh for the density of states): 11 min on 16 vCPUs (Intel Xeon).", "Together these used 5.6 vCPU-hours."]}}